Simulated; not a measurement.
{"series": "decomposition of an adsorbed fragment, as the site changes (reaction: PH₂* → PH* + H*; crystal: Si; face: (001)-2×1; cover of the other sites: none; other atom's group: H)", "what_changes": "the site", "about": "These values are gathered from the members' own records, and the series may have further members that aren't given here. A pair of members is compared in the methods that have both. The methods disagree on it if two put it in opposite orders, each by more than any stated margin, and it's otherwise too close to tell if one is within that margin. Signs are counted likewise. A percentage is null where the mean size is within the margin. Agreement between methods doesn't show that they're right.", "quantities": [{"quantity": "the barrier from the lowest earlier minimum on the surface to the saddle, in eV", "methods_and_checks": ["Plane-wave PAW DFT on slabs in the DFT code, with no zero-point terms. A learned potential proposed the structures, r²SCAN+rVV10 converged them, and any other method is a single point on those. This sort of step missed our check against measurements. Against a barrier that we estimated from the measured lifetime of SiH₃ on Si(001) and an assumed prefactor, with zero-point terms added and the lowest of our mechanisms, r²SCAN+rVV10 was 0.34 eV too low (36% of its size). On the same structures the error was 0.34 eV (37%) in HSE06-D3(BJ), 0.53 eV (56%) in rev-vdW-DF2, 0.40 eV (43%) in RPBE. RPBE has no dispersion term, so can put a state that dispersion binds, as it does a large adsorbed molecule, far too high. The methods' agreement is therefore also counted without it."], "members": [{"member": "at neighbouring atoms of two dimers in one row (Si–PH₂ and Si–H)", "note": "Its own record lists a doubt. ", "r²SCAN+rVV10": 0.73, "HSE06-D3(BJ)": 0.8, "rev-vdW-DF2": 0.6, "RPBE": 0.72}, {"member": "at the two atoms of one dimer (Si–PH₂ and Si–H)", "note": "Its own record lists a doubt. In one of its states a bare dimer is flat, and the methods disagree on what that costs.", "r²SCAN+rVV10": 0.95, "HSE06-D3(BJ)": 1.16, "rev-vdW-DF2": 1.2, "RPBE": 1.26}], "agreement": {"margin": 0.03, "all methods but RPBE": {"on_each_member's_sign": {"agree": 2, "disagree": 0}, "on_each_pair's_order": {"agree": 1, "disagree": 0}}, "all methods": {"on_each_member's_sign": {"agree": 2, "disagree": 0}, "on_each_pair's_order": {"agree": 1, "disagree": 0}}, "HSE06-D3(BJ) against r²SCAN+rVV10": {"on_each_member's_sign": {"agree": 2, "disagree": 0}, "on_each_pair's_order": {"agree": 1, "disagree": 0}, "mean_difference": 0.14, "mean_absolute_difference_as_percent_of_the_mean_size": 16.7, "mean_absolute_difference_in_changes_between_members_as_percent_of_their_mean_size": 63.6}, "rev-vdW-DF2 against r²SCAN+rVV10": {"on_each_member's_sign": {"agree": 2, "disagree": 0}, "on_each_pair's_order": {"agree": 1, "disagree": 0}, "mean_difference": 0.06, "mean_absolute_difference_as_percent_of_the_mean_size": 22.6, "mean_absolute_difference_in_changes_between_members_as_percent_of_their_mean_size": 172.7}, "RPBE against r²SCAN+rVV10": {"on_each_member's_sign": {"agree": 2, "disagree": 0}, "on_each_pair's_order": {"agree": 1, "disagree": 0}, "mean_difference": 0.15, "mean_absolute_difference_as_percent_of_the_mean_size": 19.0, "mean_absolute_difference_in_changes_between_members_as_percent_of_their_mean_size": 145.5}}}, {"quantity": "the largest rise on the whole way from the reactants to the products, any desorption included, in eV", "methods_and_checks": ["Plane-wave PAW DFT on slabs in the DFT code, with no zero-point terms. A learned potential proposed the structures, r²SCAN+rVV10 converged them, and any other method is a single point on those. This sort of step missed our check against measurements. Against a barrier that we estimated from the measured lifetime of SiH₃ on Si(001) and an assumed prefactor, with zero-point terms added and the lowest of our mechanisms, r²SCAN+rVV10 was 0.34 eV too low (36% of its size). On the same structures the error was 0.34 eV (37%) in HSE06-D3(BJ), 0.53 eV (56%) in rev-vdW-DF2, 0.40 eV (43%) in RPBE. RPBE has no dispersion term, so can put a state that dispersion binds, as it does a large adsorbed molecule, far too high. The methods' agreement is therefore also counted without it."], "members": [{"member": "at neighbouring atoms of two dimers in one row (Si–PH₂ and Si–H)", "note": "Its own record lists a doubt. ", "r²SCAN+rVV10": 0.73, "HSE06-D3(BJ)": 0.8, "rev-vdW-DF2": 0.6, "RPBE": 0.72}, {"member": "at the two atoms of one dimer (Si–PH₂ and Si–H)", "note": "Its own record lists a doubt. In one of its states a bare dimer is flat, and the methods disagree on what that costs.", "r²SCAN+rVV10": 0.95, "HSE06-D3(BJ)": 1.16, "rev-vdW-DF2": 1.2, "RPBE": 1.26}], "agreement": {"margin": 0.03, "all methods but RPBE": {"on_each_member's_sign": {"agree": 2, "disagree": 0}, "on_each_pair's_order": {"agree": 1, "disagree": 0}}, "all methods": {"on_each_member's_sign": {"agree": 2, "disagree": 0}, "on_each_pair's_order": {"agree": 1, "disagree": 0}}, "HSE06-D3(BJ) against r²SCAN+rVV10": {"on_each_member's_sign": {"agree": 2, "disagree": 0}, "on_each_pair's_order": {"agree": 1, "disagree": 0}, "mean_difference": 0.14, "mean_absolute_difference_as_percent_of_the_mean_size": 16.7, "mean_absolute_difference_in_changes_between_members_as_percent_of_their_mean_size": 63.6}, "rev-vdW-DF2 against r²SCAN+rVV10": {"on_each_member's_sign": {"agree": 2, "disagree": 0}, "on_each_pair's_order": {"agree": 1, "disagree": 0}, "mean_difference": 0.06, "mean_absolute_difference_as_percent_of_the_mean_size": 22.6, "mean_absolute_difference_in_changes_between_members_as_percent_of_their_mean_size": 172.7}, "RPBE against r²SCAN+rVV10": {"on_each_member's_sign": {"agree": 2, "disagree": 0}, "on_each_pair's_order": {"agree": 1, "disagree": 0}, "mean_difference": 0.15, "mean_absolute_difference_as_percent_of_the_mean_size": 19.0, "mean_absolute_difference_in_changes_between_members_as_percent_of_their_mean_size": 145.5}}}, {"quantity": "the reaction energy, in eV", "methods_and_checks": ["Plane-wave PAW DFT on slabs in the DFT code, with no zero-point terms. A learned potential proposed the structures, r²SCAN+rVV10 converged them, and any other method is a single point on those. This sort of step missed our check against measurements. Against a barrier that we estimated from the measured lifetime of SiH₃ on Si(001) and an assumed prefactor, with zero-point terms added and the lowest of our mechanisms, r²SCAN+rVV10 was 0.34 eV too low (36% of its size). On the same structures the error was 0.34 eV (37%) in HSE06-D3(BJ), 0.53 eV (56%) in rev-vdW-DF2, 0.40 eV (43%) in RPBE. RPBE has no dispersion term, so can put a state that dispersion binds, as it does a large adsorbed molecule, far too high. The methods' agreement is therefore also counted without it."], "members": [{"member": "at neighbouring atoms of two dimers in one row (Si–PH₂ and Si–H)", "note": "Its own record lists a doubt. ", "r²SCAN+rVV10": -1.15, "HSE06-D3(BJ)": -1.07, "rev-vdW-DF2": -1.15, "RPBE": -1.09}, {"member": "at the two atoms of one dimer (Si–PH₂ and Si–H)", "note": "Its own record lists a doubt. In one of its states a bare dimer is flat, and the methods disagree on what that costs.", "r²SCAN+rVV10": -0.64, "HSE06-D3(BJ)": -0.54, "rev-vdW-DF2": -0.54, "RPBE": -0.48}], "agreement": {"margin": 0.03, "all methods but RPBE": {"on_each_member's_sign": {"agree": 2, "disagree": 0}, "on_each_pair's_order": {"agree": 1, "disagree": 0}}, "all methods": {"on_each_member's_sign": {"agree": 2, "disagree": 0}, "on_each_pair's_order": {"agree": 1, "disagree": 0}}, "HSE06-D3(BJ) against r²SCAN+rVV10": {"on_each_member's_sign": {"agree": 2, "disagree": 0}, "on_each_pair's_order": {"agree": 1, "disagree": 0}, "mean_difference": 0.09, "mean_absolute_difference_as_percent_of_the_mean_size": 10.1, "mean_absolute_difference_in_changes_between_members_as_percent_of_their_mean_size": 3.9}, "rev-vdW-DF2 against r²SCAN+rVV10": {"on_each_member's_sign": {"agree": 2, "disagree": 0}, "on_each_pair's_order": {"agree": 1, "disagree": 0}, "mean_difference": 0.05, "mean_absolute_difference_as_percent_of_the_mean_size": 5.6, "mean_absolute_difference_in_changes_between_members_as_percent_of_their_mean_size": 19.6}, "RPBE against r²SCAN+rVV10": {"on_each_member's_sign": {"agree": 2, "disagree": 0}, "on_each_pair's_order": {"agree": 1, "disagree": 0}, "mean_difference": 0.11, "mean_absolute_difference_as_percent_of_the_mean_size": 12.3, "mean_absolute_difference_in_changes_between_members_as_percent_of_their_mean_size": 19.6}}}]}